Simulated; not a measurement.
{"property": "XPS core-level shifts at a defect", "host": "wurtzite GaN", "formula": "GaN", "space_group": "P6_3mc", "defect": "Al on a site of Ga next to Cd on a site of Ga", "symbol": "Al_Ga–Cd_Ga(-1)", "charge": -1, "series": ["Core-level shifts of Al in wurtzite GaN", "Core-level shifts of Cd in wurtzite GaN", "Core-level shifts of the host's atoms around a guest on a site of Ga next to Cd on a site of Ga in wurtzite GaN"], "method": "Every value is calculated by DFT, and not measured, in the plane-wave PAW program VASP 6.6.1. The cell has 156 sites, on a lattice from r²SCAN in our DFT code, with one mean-value k-point, a cutoff of 410 eV, a finer grid for the density than usual and the PAW files Al_GW, Cd, Ga_d_GW and N. The start is the lowest state of this charge in an earlier search of many sites, shapes and spins, in r²SCAN and HSE06. Its relaxation is in the meta-GGA r²SCAN, as a closed shell. That state's bonds, charges and core levels are used to choose at most three atoms, within 5.5 Å of the defect. On that structure, r²SCAN, the screened hybrid HSE06 and the GGA PBEsol give each one's binding energy as the difference of two total energies (ΔSCF), without and with a whole core hole. Its electron leaves the cell, the valence electrons relax, and the atoms and the other core electrons are held. The hole has no spin, and there is no spin–orbit coupling. Such an energy holds a constant of the PAW file, so only its shift is given, from a reference in the same supercell. Our own code aligns each cell with the perfect one by its far atoms' core levels, and takes out the potential of a charged defect's images, as Kumagai and Oba's point charges (Phys. Rev. B 89, 195205) in the crystal's calculated static permittivity. Bader charges are from critic2, with the smooth valence density summed in the whole density's basins, so they can differ from all-electron ones. The warm-ups start from neutral atoms' density, which in a charged cell draws a harmless warning from VASP's mixer (BRMIX).", "definitions": "A positive shift is to a higher binding energy. It's that between two peaks of one sample, with one Fermi level, in the limit of few defects. A defect that moves the Fermi level also moves all the peaks together, which isn't counted. A charged defect's own potential is counted, with no screening by free carriers or by a nearby defect of the other sign. The initial-state part is from the Kohn–Sham core level in the ground state, and the screening part is the rest, which is negative where the electrons screen the hole better than at the reference. The final state is the one that an SCF with a closed shell reached, and there are no satellites, widths or intensities. Few atoms lie beside a dilute defect, so a shift doesn't show that its peak could be seen. A small v is a vacancy.", "lab_check": "This method missed its lab check, whose mark was a mean miss of 25%. On 36 shifts of a host's atom with one or two known bonds changed, r²SCAN's mean miss was 0.63 eV, or 56% of the measured shifts' mean size (59% in HSE06 and 52% in PBEsol). Of the 34 that were measured at 0.3 eV or more, it gave 33 the right sign and 1 almost no shift, but it gave the smaller shift of Si–H in silicon the wrong sign. All are lines of O, C, Si, Ge or As, so no metal's line was checked, and none was measured at a lone defect in a bulk crystal. They are of the same bond at a surface, at an interface or in a film, where its strain, screening and charge differ. Our shift was too large in 13 of the 14 where our defect was charged (mostly O–H), and too small in 15 of the 22 where it was neutral. On 6 shifts between two forms of a guest, mostly in heavily doped or implanted samples, r²SCAN's mean miss was 2.55 eV (89%), with every sign right. Most of that miss is from two shifts in SiO₂ between forms of opposite charge, which it made about 2.5 times too large.", "known_error": "In our tests in r²SCAN, a cell about twice as large moved 35 shifts at 16 charged defects by a mean 0.02 eV (1.5% of their mean size) and at most 0.08, and 12 shifts at 6 neutral ones by a mean 0.04 eV (6%) and at most 0.15, at a deep defect in silicon. A cutoff of 600 eV with harder PAW files for the light elements moved 20 shifts by a mean 0.01 eV (0.7%). Like atoms' core levels in the perfect cells differ by up to 0.04 eV, and mostly by under 0.01, so a shift of under 0.1 eV means little. Searching 61 defects again, with three times the random moves, found a lower state at 7 of their 183 stable charges (4%).", "notes": ["In our tests on a few gas molecules, the frozen core of this PAW file for Al put two Al 2p shifts a mean 0.15 eV (12%) off all-electron ΔSCF's in PySCF."], "lines": [{"line": "Al 2p", "atom": "Al1", "which": "the defect's own Al", "neighbours_in_r²SCAN": "4 N at 1.84 to 1.91 Å", "Bader_charge_in_r²SCAN_e": 2.41, "against": "the line of Al_Ga(0) in the same crystal", "shift_eV": {"r²SCAN": -0.57, "HSE06": -0.57, "PBEsol": -0.55}, "agreement_between_methods": "The three methods agree on the sign. They span 0.02 eV, or 4% of their mean size.", "parts_in_r²SCAN_eV": {"initial_state": -0.56, "screening": -0.01}, "alignment_and_images_included_in_r²SCAN_eV": -0.33, "reference_sites_in_r²SCAN": [{"neighbours": "4 N at 1.89 to 1.90 Å", "Bader_charge_e": 2.41}]}, {"line": "Cd 3d", "atom": "Cd2", "which": "the defect's own Cd", "neighbours_in_r²SCAN": "4 N at 2.18 to 2.19 Å", "Bader_charge_in_r²SCAN_e": 0.98, "against": "the line of Cd_Ga(-1) in the same crystal", "shift_eV": {"r²SCAN": 0.03, "HSE06": 0.03, "PBEsol": 0.03}, "agreement_between_methods": "The three methods agree that it's within 0.1 eV of zero. They span 0.00 eV.", "parts_in_r²SCAN_eV": {"initial_state": 0.03, "screening": 0.0}, "alignment_and_images_included_in_r²SCAN_eV": 0.0, "reference_sites_in_r²SCAN": [{"neighbours": "4 N at 2.18 Å", "Bader_charge_e": 0.98}]}, {"line": "N 1s", "atom": "N3", "which": "the N whose bonds the defect changes most, or one of several such, which is on or near a site of its own, 1.8 Å from the nearest part of the defect", "neighbours_in_r²SCAN": "1 Al at 1.84 Å, 2 Ga at 1.90 to 1.91 Å and 1 Cd at 2.19 Å", "Bader_charge_in_r²SCAN_e": -1.79, "against": "the line of N in the perfect crystal", "shift_eV": {"r²SCAN": -1.14, "HSE06": -1.15, "PBEsol": -1.1}, "agreement_between_methods": "The three methods agree on the sign. They span 0.05 eV, or 4% of their mean size.", "parts_in_r²SCAN_eV": {"initial_state": -1.23, "screening": 0.09}, "alignment_and_images_included_in_r²SCAN_eV": -0.34, "reference_sites_in_r²SCAN": [{"neighbours": "4 Ga at 1.95 Å", "Bader_charge_e": -1.61}]}], "structure_in_r²SCAN": {"shape": "One Al lies on a 4-fold site of Ga, with 4 N at 1.84 to 1.91 Å. One Cd lies on a 4-fold site of Ga, with 4 N at 2.18 to 2.19 Å. Those two atoms are 3.20 Å apart.", "largest_force_eV_per_Å": 0.02, "triplet_above_the_closed_shell_at_this_structure_and_k_point_eV": 3.05, "nearest_and_most_shifted_atoms": {"columns": "atom, x, y and z (Å from the defect's middle), Bader charge (e), and initial-state shift (eV; Al 2p, Cd 3d, Ga 2p and N 1s) from its own site in the perfect crystal, or for one of the defect's own atoms from its reference", "rows": ["Al1 -0.806 -1.382 -0.009 +2.41 -0.56", "Cd2 0.806 1.382 0.009 +0.98 +0.03", "N3 -0.970 0.313 -0.695 -1.79 -1.23", "N4 -2.347 -2.300 -0.614 -1.80 -0.57", "N5 0.769 -2.256 -0.618 -1.81 -0.50", "N6 -0.781 -1.366 1.899 -1.80 -0.50", "N7 2.601 0.365 -0.710 -1.59 -0.99", "N8 0.819 3.445 -0.710 -1.59 -0.96", "N9 0.815 1.391 2.194 -1.59 -0.93", "Ga10 -2.359 -2.282 -2.573 +1.61 -0.25", "Ga11 -3.950 -1.367 -0.002 +1.61 -0.23", "Ga12 -2.359 -2.279 2.582 +1.61 -0.23", "Ga13 -2.370 -4.131 0.006 +1.61 -0.26", "Ga14 0.807 -4.103 0.002 +1.61 -0.23", "Ga15 0.811 -2.276 -2.580 +1.61 -0.27", "Ga16 -0.799 0.458 -2.588 +1.61 -0.48", "Ga17 4.030 1.379 0.001 +1.61 -0.48"]}, "references": {"Al_Ga(0)": "One Al lies on a 4-fold site of Ga, with 4 N at 1.89 to 1.90 Å.", "Cd_Ga(-1)": "One Cd lies on a 4-fold site of Ga, with 4 N at 2.18 Å."}, "primitive_cell_Å": ["3.1839 0.0000 0.0000", "-1.5920 2.7574 0.0000", "0.0000 0.0000 5.1846"], "supercell_matrix": [[3, -1, 1], [-2, -3, 2], [1, -2, -2]], "nearest_image_Å": 12.6}, "run_times": ["r²SCAN relaxation in VASP, with core levels and a triplet's single point, 3 runs (156 atoms): 918 to 1,542 s each on 16 vCPUs (AMD EPYC).", "r²SCAN relaxation of the perfect cell in VASP, with core levels (156 atoms): 701 s on 16 vCPUs (AMD EPYC).", "r²SCAN single point in VASP, and its Bader charges in critic2, 4 runs (156 atoms): 526 to 752 s each on 16 vCPUs (AMD EPYC).", "r²SCAN single points without a core hole and with each, in VASP, from a semilocal warm-up, 4 runs (156 atoms): 727 to 2,372 s each on 16 vCPUs (AMD EPYC).", "HSE06 single point without a core hole, in VASP, from a semilocal warm-up, 4 runs (156 atoms): 2,176 to 3,143 s each on 16 vCPUs (AMD EPYC, Intel Xeon).", "HSE06 single point with a core hole, in VASP, from a semilocal warm-up, 6 runs (156 atoms): 1,786 to 3,141 s each on 16 vCPUs (AMD EPYC, Intel Xeon).", "PBEsol single points without a core hole and with each, in VASP, from a semilocal warm-up, 4 runs (156 atoms): 472 to 1,625 s each on 16 vCPUs (AMD EPYC, Intel Xeon).", "PBEsol single point without a core hole, in VASP, from a semilocal warm-up (156 atoms): 181 s on 16 vCPUs (Intel Xeon)."]}